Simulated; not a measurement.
{"material": "P4/mmm CuAu(101) on Pm-3m LaMg(100)", "family": "joints between two conductors", "design": {"substrate": "LaMg", "film": "CuAu", "fit": 1}, "method": "One abrupt interface between two stoichiometric slabs in vacuum, at 0 K, with the film strained to the substrate. Indices are on the axes of each space group's standard setting. Each crystal was relaxed beforehand in r²SCAN+rVV10 in VASP. The learned potential PET-MAD ranked its faces and endings, and with D3 chose the arrangement, and but for magnetic metals and some other magnets set the film's thinning and inner displacements and each slab's far face, which DFT holds as they are. r²SCAN+rVV10 in our DFT code (PAW, 480 eV, dipole correction) relaxed up to 6 Å on each side of the interface, and the same atoms of each slab alone, for up to three pairs of endings. The values are those of the pair with the highest work of separation less the cost of its two cuts, which is the potential's less what the bare slabs gain in DFT.", "check_against_measurements": {"summary": "The works were compared with published values for 30 pairs. The 6 pairs of solid elements, whose values rest on estimated surface energies, were 0.27 J/m² off (root mean square), but the 24 of a metal on a carbide, nitride or boride, mostly measured as liquid drops and then raised by 28% (the median by which the solid metals' calculated surface energies exceed their liquids' measured surface tensions), were 1.3 J/m² too high on average, and their differences hardly beat predicting none (1.15 against 1.26 J/m²). The work functions of 41 faces, nearly all of elements, were 0.31 eV off, and 0.11 eV too low on average. Works between other compounds, and the distance, are unchecked. About a fifth of the library was added after this comparison: most of its magnets, ordered alloys and semimetals, every crystal of over 24 atoms, and those with Pr, Nd or a noble gas.", "properties": {"work of separation": {"bar": "missed, with an error in a change of 1.18 J/m², against a bar of 0.45 and 1.44 for predicting no change", "least_change_taken_as_resolved": "1.45 J/m²"}, "contact potential": {"bar": "missed, with an error in a change of 0.41 eV, against a bar of 0.30 and 0.82 for predicting no change", "least_change_taken_as_resolved": "0.45 eV"}}}, "warnings": ["Nothing tests how far the two crystals would react in time, or whether this interface could be grown. Other faces, endings or oxygen contents can give very different values."], "caution": "Some of these results are doubtful; see the notes after them.", "substrate": {"formula": "LaMg", "space_group": "Pm-3m", "face": "(100)", "cells_in_the_ending": 1, "outer_planes_before_relaxing": "La, Mg at 2.0 Å", "on_the_relaxed_bare_face": "each element's outermost atom lies at a depth of 0.0 Å for La and 1.8 Å for Mg", "bare_work_function_eV": 2.52}, "film": {"formula": "CuAu", "space_group": "P4/mmm", "face": "(101)", "cells_in_the_ending": 1, "outer_planes_before_relaxing": "CuAu, CuAu at 2.2 Å", "on_the_relaxed_bare_face": "each element's outermost atom lies at a depth of 0.0 Å for Au and 0.1 Å for Cu", "note": "The lattice lengths are the unstrained crystal's, and the bare levels the strained film's.", "bare_work_function_eV": 5.05}, "fit": "6 cells of CuAu(101) on 5 of LaMg(100), with [10-1] along [012], in 78.5 Å² and 102 atoms; the film is strained by +1.9% and −1.3% in the plane and −0.7% along its normal", "values": {"work_of_separation_J_per_m2": 2.58, "shortest_distance_across_A": 2.79, "contact_potential_eV": 2.53}, "standard_errors": {}, "definitions": {"work_of_separation_J_per_m2": "The energy to part the interface into two relaxed slabs, with the film still strained.", "shortest_distance_across_A": "The shortest distance between an atom of the substrate and one of the film.", "contact_potential_eV": "The film's work function less the substrate's, on the bare faces that join."}, "search": ["the learned potential PET-MAD, with D3's dispersion, relaxed 32 placings of 2 pairs of endings, and has a work of separation of 2.63 J/m² for this one", "LaMg ends, before relaxing and in one cell of its face, in La, Mg at 2.0 Å", "CuAu ends, before relaxing and in one cell of its face, in CuAu, CuAu at 2.2 Å", "CuAu's (101) is (111) on the fcc-like axes that are often used for it"], "other_endings": ["in the same DFT with LaMg ending in Mg, La at 2.0 Å, which ranks 0.34 J/m² behind: contact potential +1.52 eV and work of separation 2.24 J/m², with a bare work function of 3.52 eV for LaMg and Cu–Mg nearest across (its joined cell's furthest atom, of Cu, moved 1.41 Å; less sure, for a rearranged joined cell and a slab that may have changed form)"], "bonding": "shortest distance across 2.79 Å (Cu–La, the film's atom first); contacts within 1.17 times their covalent radii and 0.7 Å of both atoms' shortest: Cu–La 11.5 per nm² at 2.79–3.44 Å, Au–La 17.8 per nm² at 2.86–3.40 Å, Au–Mg 1.3 per nm² at 2.98 Å", "structure": {"cell_A": [[3.963, 7.927, 0.0], [-7.927, 3.963, 0.0], [0.0, 0.0, 38.4]], "symbols": "Mg La Mg La Mg La Mg La Mg La Mg La Mg La Mg La Mg La Mg La Mg La Mg La Mg La Mg La Mg La Cu Au Cu Au Cu Au Cu Au Cu Au Cu Au Cu Au Cu Au Cu Au Cu Au Cu Au Cu Au Cu Au Cu Au Cu Au Cu Au Cu Au Cu Au Cu Au Cu Au Cu Au Cu Au Cu Au Cu Au Cu Au Cu Au Cu Au Cu Au Cu Au Cu Au Cu Au Cu Au Cu Au Cu Au Cu Au Cu Au", "substrate_atoms": 30, "positions_from_the_learned_potential_A": [[-1.98, 5.94, 7.53], [-3.96, 3.96, 9.5], [-1.98, 5.94, 11.49], [-3.99, 4.05, 13.39], [-1.91, 5.82, 15.64], [-4.28, 4.16, 17.54], [-1.98, 9.9, 7.53], [-3.96, 7.92, 9.5], [-1.98, 9.91, 11.49], [-3.85, 7.99, 13.45], [-1.68, 9.86, 15.3], [-3.8, 8.26, 17.48], [-5.94, 5.94, 7.53], [-3.96, 11.89, 9.5], [-5.94, 5.94, 11.49], [3.94, 7.9, 13.55], [-5.82, 6.12, 15.26], [3.93, 7.88, 16.92], [1.98, 5.94, 7.53], [0.0, 3.96, 9.5], [1.98, 5.94, 11.49], [-0.07, 3.91, 13.4], [1.83, 5.68, 15.35], [0.04, 3.42, 17.58], [-1.98, 1.97, 7.53], [0.0, 7.92, 9.5], [-1.98, 1.98, 11.49], [0.05, 7.83, 13.44], [-2.23, 2.11, 15.32], [0.23, 7.81, 17.54], [-4.93, 3.34, 30.78], [-0.65, 8.61, 30.87], [-2.05, 9.11, 28.67], [-3.7, 2.5, 28.6], [-5.12, 2.98, 26.45], [-0.82, 8.26, 26.45], [-2.4, 8.67, 24.31], [-3.94, 2.01, 24.24], [-1.43, 10.59, 21.98], [-1.06, 7.97, 22.29], [-2.14, 8.05, 19.99], [-3.94, 2.04, 19.84], [-2.95, 7.31, 30.78], [-2.63, 4.65, 30.87], [-4.03, 5.15, 28.67], [-1.72, 6.47, 28.6], [-3.13, 6.94, 26.45], [-2.8, 4.3, 26.45], [-4.31, 4.64, 24.33], [-1.97, 5.98, 24.24], [-3.27, 6.5, 21.91], [-2.96, 3.86, 22.28], [-4.21, 4.65, 20.25], [-1.94, 5.88, 18.58], [-2.29, 2.02, 30.78], [2.0, 7.29, 30.87], [0.59, 7.79, 28.67], [-1.06, 1.18, 28.6], [-2.47, 1.66, 26.45], [1.82, 6.94, 26.45], [0.36, 7.3, 24.33], [-1.26, 0.65, 24.18], [1.36, 9.17, 22.0], [1.76, 6.57, 22.21], [0.33, 7.4, 20.27], [-1.35, 1.16, 19.44], [-0.31, 5.99, 30.78], [0.01, 3.33, 30.87], [-1.39, 3.83, 28.67], [0.92, 5.14, 28.6], [-0.49, 5.62, 26.45], [-0.16, 2.98, 26.45], [-1.55, 3.27, 24.3], [0.67, 4.71, 24.25], [-0.77, 5.32, 21.99], [-0.33, 2.6, 21.88], [-1.81, 3.72, 19.98], [0.72, 4.88, 19.93], [-7.57, 4.67, 30.78], [-3.29, 9.93, 30.87], [-4.69, 10.43, 28.67], [-6.34, 3.82, 28.6], [-7.76, 4.3, 26.45], [-3.46, 9.58, 26.45], [-4.87, 9.86, 24.3], [-6.62, 3.37, 24.19], [-3.94, 11.83, 21.59], [-3.69, 9.18, 21.86], [2.74, 6.44, 19.67], [-2.61, 10.59, 19.39], [-5.59, 8.63, 30.78], [-5.27, 5.97, 30.87], [-6.67, 6.47, 28.67], [-4.36, 7.79, 28.6], [-5.78, 8.26, 26.45], [-5.45, 5.62, 26.45], [0.94, 2.08, 24.29], [-4.6, 7.26, 24.21], [1.92, 3.94, 22.1], [-5.73, 5.28, 22.19], [-6.69, 5.28, 19.67], [-4.88, 7.1, 19.87]], "relaxed_positions_A": [[-1.98, 5.94, 7.53], [-3.96, 3.96, 9.5], [-1.98, 5.94, 11.49], [-3.95, 4.03, 13.42], [-1.93, 5.9, 15.62], [-4.17, 4.12, 17.52], [-1.98, 9.9, 7.53], [-3.96, 7.92, 9.5], [-1.98, 9.91, 11.49], [-3.86, 7.91, 13.46], [-1.81, 9.88, 15.29], [-3.89, 8.25, 17.53], [-5.94, 5.94, 7.53], [-3.96, 11.89, 9.5], [-5.94, 5.94, 11.49], [3.95, 7.91, 13.52], [-5.88, 6.07, 15.27], [3.94, 7.92, 17.05], [1.98, 5.94, 7.53], [0.0, 3.96, 9.5], [1.98, 5.94, 11.49], [-0.08, 3.96, 13.43], [1.88, 5.79, 15.3], [0.0, 3.53, 17.63], [-1.98, 1.97, 7.53], [0.0, 7.92, 9.5], [-1.98, 1.98, 11.49], [-0.01, 7.87, 13.43], [-2.14, 2.05, 15.3], [0.18, 7.84, 17.55], [-4.95, 3.46, 30.88], [-0.67, 8.73, 30.97], [-2.07, 9.22, 28.77], [-3.72, 2.62, 28.69], [-5.13, 3.09, 26.54], [-0.84, 8.38, 26.54], [-2.44, 8.73, 24.38], [-4.0, 2.07, 24.31], [-1.44, 10.66, 22.01], [-1.05, 8.02, 22.37], [-2.17, 8.09, 20.06], [-3.95, 2.12, 19.88], [-2.97, 7.42, 30.88], [-2.65, 4.76, 30.97], [-4.05, 5.26, 28.77], [-1.74, 6.58, 28.69], [-3.15, 7.06, 26.54], [-2.82, 4.41, 26.54], [-4.36, 4.69, 24.45], [-2.03, 6.04, 24.29], [-3.27, 6.59, 21.94], [-3.03, 3.94, 22.37], [-4.19, 4.74, 20.26], [-1.96, 5.93, 18.61], [-2.31, 2.14, 30.88], [1.98, 7.41, 30.97], [0.57, 7.9, 28.77], [-1.08, 1.3, 28.69], [-2.49, 1.77, 26.54], [1.8, 7.06, 26.54], [0.31, 7.35, 24.45], [-1.3, 0.71, 24.23], [1.33, 9.24, 22.05], [1.68, 6.64, 22.31], [0.37, 7.5, 20.32], [-1.37, 1.22, 19.49], [-0.33, 6.1, 30.88], [-0.0, 3.44, 30.97], [-1.41, 3.94, 28.77], [0.9, 5.26, 28.69], [-0.51, 5.73, 26.54], [-0.18, 3.09, 26.54], [-1.59, 3.32, 24.39], [0.63, 4.76, 24.33], [-0.82, 5.37, 22.05], [-0.35, 2.66, 22.0], [-1.8, 3.8, 20.1], [0.68, 4.98, 19.99], [-7.59, 4.78, 30.88], [-3.31, 10.05, 30.97], [-4.71, 10.55, 28.77], [-6.36, 3.94, 28.69], [-7.78, 4.41, 26.54], [-3.48, 9.7, 26.54], [-4.9, 9.91, 24.38], [-6.67, 3.43, 24.23], [-3.99, 11.9, 21.66], [-3.7, 9.25, 21.97], [2.77, 6.45, 19.79], [-2.62, 10.58, 19.41], [-5.61, 8.74, 30.88], [-5.29, 6.09, 30.97], [-6.69, 6.58, 28.77], [-4.38, 7.9, 28.69], [-5.79, 8.38, 26.54], [-5.46, 5.73, 26.54], [0.9, 2.12, 24.37], [-4.64, 7.31, 24.27], [1.89, 4.02, 22.18], [-5.72, 5.34, 22.26], [-6.72, 5.28, 19.75], [-4.97, 7.16, 19.95]], "largest_force_eV_per_A": 0.049}, "notes_on_the_results": {"warnings": ["The joined cell has rearranged, moving an atom of Au in CuAu by 1.5 Å, and another search could end elsewhere.", "The calculated cell of CuAu differs in shape from its measured one by over 5%, so the fit and the strains may not be the real crystal's."]}, "run_times": ["structure search with the learned potential PET-MAD and D3 (102 atoms): 139 s on 16 vCPUs (AMD EPYC).", "r²SCAN+rVV10 relaxation of a slab in our DFT code, 3 runs (72 to 102 atoms): 156 to 681 s each on 16 vCPUs (AMD EPYC, Intel Xeon).", "r²SCAN+rVV10 single point of a slab in our DFT code, 2 runs (72 to 102 atoms): 111 to 353 s each on 16 vCPUs (AMD EPYC, Intel Xeon).", "r²SCAN+rVV10 relaxation of a slab in our DFT code, 2 runs (30 atoms): 63 to 81 s each on 16 vCPUs (AMD EPYC).", "r²SCAN+rVV10 single point of a slab in our DFT code, 3 runs (30 to 102 atoms): 89 to 1,535 s each on 16 vCPUs (AMD EPYC)."]}